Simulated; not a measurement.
{"step": "HCOOH* → HCOO* + H*", "covered_by": "hfac*, 2 in the cell, or 1.3 a nm²", "abbreviations": {"hfac": "hexafluoroacetylacetonate, C5HO2F6"}, "face": "Ru(0001)", "about": "Part of a network of reactions for the thermal atomic layer deposition of Ru on itself. The slab was cut from the crystal at rev-vdW-DF2's lattice (a = 2.711, c = 4.276 Å), and is 6.4 Å thick, with its lowest 50% of atoms held. In rev-vdW-DF2's tests of this slab with Cl, CO and an adatom, a finer k-mesh than the energies' moved an energy of adsorption by up to 0.01 eV (0.5%), a wider cell (where the site was the same) by 0.01 eV (0.6%), and more held layers by 0.07 eV (3.3%), where the percentages are of those energies' mean size.", "method": "Plane-wave PAW DFT in our DFT code. rev-vdW-DF2 made the structures and vibrations, from starts that learned potentials proposed, and r²SCAN+rVV10, optB88-vdW and RPBE are single points on those structures. optB88-vdW is close kin to rev-vdW-DF2, so their agreement shows little. RPBE has no dispersion, so it binds large fragments too weakly, to the slab and to each other. A star marks what is adsorbed. Energies are electronic, with no zero-point energy unless they say so. PET-MAD ran with D3 dispersion. The slab is Ru100, with its lowest 50 atoms held, in a cell of 1.59 nm² by 25 Å, with a dipole correction. Its k-mesh is 2×2 shifted for structures and 3×3 shifted for energies, which are extrapolated from a Gaussian smearing of 0.2 eV. Each energy had a search for lower electronic states. rev-vdW-DF2's also tested for a magnet, and the other methods have spin only where it found one. In a bond or a structure the slab's atoms are marked (s) and the layer's (l), and z is from the slab's highest atom under the layer alone. Atoms count as bonded within 1.22 times the sum of their covalent radii plus 0.1 Å, and hollows of different stacking aren't told apart. Wavenumbers are with the slab held still, so by the reduced mass the stretch of a bond to one of its atoms is too low, by up to about half where that atom is much the lighter. The layer is held still too, so the stretch of a heavy atom's bond to one of its light atoms can be several times too low. The layer's copies are spectators, and whatever the equation names is added to them. Every structure has that same count, which stay whole on the slab but are arranged anew, and its energy is taken against the layer alone, as its own search arranged it, which needn't be the lowest way. What is added can squeeze the spectators into the rest of a small cell, which can cost more than on a wide face at this coverage. Only a metal atom that is added, bare or in a complex, may bond to spectators, and not if one of its ligands is their like. Any other bond to one counts as another species, and so as another step. Whether such a layer would form, or last at a process's temperature, isn't tested here. Each reactant and product is at its lowest found, in a cell of its own with the whole layer.", "the_layer_alone_in_rev-vdW-DF2": {"copies_by_their_bonds": {"C to 1 Ru (×2); C to 2 Ru; O to 2 Ru (×2)": 2}}, "search": "The learned potential PET-MAD began 18 scans and 40 guesses with the bonds half made, tried tops in 112 further arrangements of the spectators, and refined the lowest. DFT tried 3 of its lowest paths, and a lower one may exist. Moves between sites, of the spectators too, are taken to be faster than the step.", "known_errors": ["Against 15 barriers of small molecules on Ru, Rh, Ir and NiAl, derived from measurements (three are those of functionals that match molecular beams, one of them RPBE), the mean absolute error was 0.41 eV (46% of the mean size) in rev-vdW-DF2, 0.50 (55%) in r²SCAN+rVV10, 0.35 (39%) in optB88-vdW and 0.16 (18%) in RPBE. On average rev-vdW-DF2 put the 7 from the gas 0.56 eV (77%) too low, the 5 splittings on the surface 0.29 eV (31%) too low and the 3 recombinations 0.28 eV (22%) too high. In rev-vdW-DF2, 29 differences between them of over 0.2 eV (0.87 on average) were 58% off, and 86% had the right sign. So rev-vdW-DF2 missed our pass mark (0.2 eV and 25%, with differences under 50% off and 85% right in sign). RPBE met it. Trends between faces are barely tested. No measured case had a halogen, a precursor or a large ligand, or was on Mo or a silicide.", "That check is of clean faces. Among spectators only two values were checked, water's binding among O on Ru and CO's barrier to burning among O on Rh (with 0.44 of a layer, against the measured 0.5), and the mean absolute error was 0.18 eV (20% of the mean size) in rev-vdW-DF2, 0.33 (37%) in r²SCAN+rVV10, 0.18 (21%) in optB88-vdW and 0.27 (30%) in RPBE. These are too few for a pass.", "A lower arrangement may exist. A fragment that is no step's reactant has seldom had such a start.", "Of 161 random states and tops on covered faces, a search twice as long from another seed found one lower by over 0.1 eV for 29 (18%), by 1.12 eV at most, and only a higher one for 25. It found one for 1 of the 2 that had none.", "In 14 random cases with no spin in the narrower cells, VASP's r²SCAN+rVV10 gave the saddles' heights over their two ends within 0.008 eV of this program's on average (1.0% of their mean size), and 0.04 eV at worst."], "outcome": "The top is a saddle that was converged on DFT's forces, with a negative curvature along its mode. DFT relaxations from its two sides gave the structures before and after it. Those could stop at 0.05 eV/Å, so either may be a shelf and no true minimum.", "top_above_the_reactants_eV": {"covered": {"rev-vdW-DF2": 0.54, "r²SCAN+rVV10": 0.56, "optB88-vdW": 0.58, "RPBE": 0.54, "range": "0.04 eV, 7% of their mean size (0.04 eV without RPBE)"}, "clean": {"rev-vdW-DF2": 0.31, "r²SCAN+rVV10": 0.32, "optB88-vdW": 0.33, "RPBE": 0.39}}, "top_above_the_free_molecule_eV": {"covered": {"rev-vdW-DF2": -0.6, "r²SCAN+rVV10": -0.78, "optB88-vdW": -0.64, "RPBE": 0.25, "range": "1.03 eV, 181% of their mean size (0.18 eV without RPBE)", "signs": "differ, but only by RPBE's"}, "clean": {"rev-vdW-DF2": -0.53, "r²SCAN+rVV10": -0.7, "optB88-vdW": -0.54, "RPBE": 0.2}}, "top_above_the_products_eV": {"covered": {"rev-vdW-DF2": 1.43, "r²SCAN+rVV10": 1.63, "optB88-vdW": 1.43, "RPBE": 1.21, "range": "0.42 eV, 29% of their mean size (0.20 eV without RPBE)"}, "clean": {"rev-vdW-DF2": 1.39, "r²SCAN+rVV10": 1.55, "optB88-vdW": 1.39, "RPBE": 1.24}}, "reaction_energy_eV": {"covered": {"rev-vdW-DF2": -0.89, "r²SCAN+rVV10": -1.07, "optB88-vdW": -0.85, "RPBE": -0.67, "range": "0.40 eV, 46% of their mean size (0.22 eV without RPBE)", "signs": "agree"}, "clean": {"rev-vdW-DF2": -1.07, "r²SCAN+rVV10": -1.23, "optB88-vdW": -1.06, "RPBE": -0.86}}, "rise_of_the_top_from_the_clean_face_eV": {"rev-vdW-DF2": -0.07, "r²SCAN+rVV10": -0.08, "optB88-vdW": -0.1, "RPBE": 0.05, "range": "0.15 eV, of values near zero (0.03 eV without RPBE)", "signs": "differ, but only by RPBE's"}, "rates": {"about": "By transition-state theory, at kT/h over the highest in free energy of the top and the two sides, with no tunnelling, diffusion or count of equivalent paths. Where two fragments meet, a constant is per site, and is to be multiplied by both coverages. The adsorbate's atoms vibrate harmonically on a rigid slab, with imaginary modes and those under 50 cm⁻¹ raised to that, which understates the entropy of what is loosely bound. They leave out the layer's own vibrations and the entropy of its arrangements.", "°C": [200, 300, 400], "forward": {"rev-vdW-DF2_zero_point_change_to_the_top_eV": -0.21, "rev-vdW-DF2_prefactor_over_the_top_at_300_°C_per_s": "1.1e+13", "log10_rate_constant_per_s": {"rev-vdW-DF2": [9.4, 10.1, 10.6], "r²SCAN+rVV10": [9.2, 9.9, 10.4], "optB88-vdW": [9.0, 9.8, 10.3], "RPBE": [9.4, 10.1, 10.6], "range": [0.4, 0.3, 0.3], "range_without_RPBE": [0.4, 0.3, 0.3]}}, "backward": {"rev-vdW-DF2_zero_point_change_to_the_top_eV": -0.08, "rev-vdW-DF2_prefactor_over_the_top_at_300_°C_per_s": "4.4e+13", "log10_rate_constant_per_s": {"rev-vdW-DF2": [-0.8, 1.8, 3.6], "r²SCAN+rVV10": [-3.0, 0.0, 2.1], "optB88-vdW": [-0.9, 1.7, 3.6], "RPBE": [1.6, 3.7, 5.3], "range": [4.6, 3.7, 3.2], "range_without_RPBE": [2.2, 1.8, 1.5]}}, "from_the_gas": {"about": "Of an ideal gas that is trapped at every collision, and then either leaves or takes this step, on 15 sites a nm². It assumes a free way to where the path begins, which may be a ready hole in the layer, so the real chance may be orders of magnitude lower.", "collisions_per_site_and_s_at_10_Pa": [12000.0, 11000.0, 10000.0], "log10_chance_per_collision_if_the_way_in_is_free": {"rev-vdW-DF2": [0.0, 0.0, 0.0], "r²SCAN+rVV10": [0.0, 0.0, 0.0], "optB88-vdW": [0.0, 0.0, 0.0], "RPBE": [-5.1, -4.8, -4.5], "range": [5.1, 4.8, 4.5], "range_without_RPBE": [0.0, 0.0, 0.0]}}}, "in_rev-vdW-DF2": {"apart": {"HCOOH*": "O to 1 Ru", "H*": "H to 3 Ru", "HCOO*": "O to 1 Ru (×2)"}, "along_the_path": {"before": {"eV_against_the_top_on_the_structures_mesh": -0.35, "parting_O4–H5_Å": 1.02, "bonded": "O to 1 Ru"}, "top": {"eV_against_the_top_on_the_structures_mesh": 0.0, "parting_O4–H5_Å": 1.4, "bonded": "O to 1 Ru; H to 2 Ru"}, "after": {"eV_against_the_top_on_the_structures_mesh": -0.73, "parting_O4–H5_Å": 2.21, "bonded": "O to 1 Ru (×2); H to 3 Ru"}}, "at_the_top": {"bonds_to_the_slab_Å": {"O1–Ru(s)": [2.12], "H5–Ru(s)": [1.96, 1.99]}, "own_bonds_Å": {"O1–C2": 1.27, "C2–H3": 1.1, "C2–O4": 1.27}, "bader_charge_e": -0.37, "bader_charges_e": {"O1": -1.11, "C2": 1.57, "H3": 0.1, "O4": -1.06, "H5": 0.12}, "work_function_eV": {"the_layer_alone": 5.59, "with_it": 5.42}, "wavenumbers_cm-1": "979i 50 95 129 213 309 327 654 786 906 968 1292 1304 1516 2959", "to_the_nearest_spectators_Å": ["C2–F(l) 3.00", "O4–F(l) 3.30"], "structure_Å": "O1 0.00 0.00 2.00; C2 0.94 -0.26 2.82; H3 0.79 0.06 3.86; O4 2.02 -0.86 2.55; H5 1.84 -1.36 1.26; Ru(s) 0.20 -0.42 -0.06; Ru(s) 1.61 -2.80 -0.06; Ru(s) 2.96 -0.42 -0.10; F(l) -0.44 -2.92 2.59; F(l) 3.60 2.03 2.58"}}, "notes": ["Some of the clean face's values are from a cell of another width."], "doubts": ["The barrier to getting through the layer from the gas has no estimate here, and may be what limits this step.", "Some of these results are doubtful; see the notes after them."], "notes_on_the_results": {"doubts": ["In rev-vdW-DF2 1 of 4 starts of HCOOH* didn't stay as they were. The lowest of those became HCOO* + H*, 0.42 eV below the given state, which may be short-lived."]}, "run_times": ["a search for a fragment's layers with the learned potential PET-MAD (212 atoms): 6,185 s on 16 vCPUs (AMD EPYC).", "anneals by molecular dynamics, and relaxations with a learned potential, and not DFT (128 atoms): 89 s on one shared H100.", "relaxations with a learned potential, and not DFT (128 atoms): 2 s on one shared H100.", "rev-vdW-DF2 relaxation of a slab in our DFT code, 4 runs (128 atoms): 179 to 399 s each on 16 vCPUs (AMD EPYC, Intel Xeon).", "a run of our DFT code that needed more memory (128 atoms): 363 s on 16 vCPUs (AMD EPYC).", "rev-vdW-DF2 single point on a slab in our DFT code, with a search for lower electronic states (128 atoms): 447 s on 32 vCPUs (AMD EPYC).", "a search for a fragment's poses with the learned potential PET-MAD (105 atoms): 618 s on 16 vCPUs (AMD EPYC).", "a search for a step's saddles with the learned potential PET-MAD, 2 runs (105 to 133 atoms): 1,707 to 2,362 s each on 16 vCPUs (Intel Xeon).", "a search for a fragment's poses among spectators with the learned potential PET-MAD (133 atoms): 617 s on 16 vCPUs (AMD EPYC).", "rev-vdW-DF2 search for a saddle and its ends in our DFT code, with the learned potential PET-MAD choosing the steps (133 atoms): 1,791 s on 16 vCPUs (AMD EPYC).", "rev-vdW-DF2 single point on a slab in our DFT code, with a search for lower electronic states, 3 runs (128 to 133 atoms): 69 to 1,932 s each on 16 vCPUs (AMD EPYC, Intel Xeon).", "r²SCAN+rVV10 single point on a slab in our DFT code, with a search for lower electronic states, 2 runs (128 to 133 atoms): 574 to 793 s each on 16 vCPUs (Intel Xeon).", "optB88-vdW single point on a slab in our DFT code, with a search for lower electronic states, 2 runs (128 to 133 atoms): 141 to 206 s each on 16 vCPUs (AMD EPYC, Intel Xeon).", "RPBE single point on a slab in our DFT code, with a search for lower electronic states, 2 runs (128 to 133 atoms): 119 to 154 s each on 16 vCPUs (AMD EPYC, Intel Xeon).", "rev-vdW-DF2 force constants of an adsorbate by finite differences in our DFT code (133 atoms): 2,704 s on 16 vCPUs (Intel Xeon)."]}